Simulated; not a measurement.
{"formula": "Nb3W2Mo2", "space_group": "R-3m", "property": "orbital make-up of the electronic states", "method": {"name": "r²SCAN, with Löwdin's projections of the states", "program": "our DFT code", "known_error": "In our tests on 61 crystals, our DFT code and VASP agreed within 0.05 eV on a centre and 1 point on a share nine times in ten, but another choice of orbitals often changes a share by 10 to 60% of itself, and typically moves a centre by 0.1 eV, or by 0.3 for an early metal's d and 0.7 for a metal's p."}, "notes": ["Our DFT code projects the states on free atoms' orbitals, made orthogonal by Löwdin's method, and our own script averages over energy, so counts and shares are approximate.", "A shell's centre is the mean energy of the middle 80% of its filled states, over all its element's atoms, and its marks are the means around their 10% and 90% points. Its count includes its share of the bonds, so a formally empty shell has one too.", "Energies are from the Fermi level, and states are counted down to −17 eV. A shell may have gaps between its marks, so its centre is a mean and needn't be a level. Weight in a distant band can pull a mark far out, and the centre too.", "Densities of states are of both spins, and are converged to about 5%, except beside narrow peaks and in dips. Those at the Fermi level are averaged over about 0.1 eV, so beside a steep edge they take in its tail.", "The rest of the states lies in shells that aren't named, such as most elements' outer s, or in no orbital, as between the atoms. Most metals' empty p shells aren't projected on, so their neighbours' counts and shares take in part of that weight.", "These states are calculated without spin–orbit coupling, which would split W 5d."], "values": {"filled_shells": {"Nb 4d": {"electrons_per_atom": 4.2, "centre_eV": -2.13, "lower_mark_eV": -4.2, "upper_mark_eV": -0.5}, "W 5d": {"electrons_per_atom": 4.8, "centre_eV": -2.34, "lower_mark_eV": -4.0, "upper_mark_eV": -0.7}, "Mo 4d": {"electrons_per_atom": 5.2, "centre_eV": -2.3, "lower_mark_eV": -4.1, "upper_mark_eV": -0.7}}, "states_at_the_fermi_level_per_eV_per_atom": 0.47, "mean_states_per_eV_per_atom_in_ranges_from_the_fermi_level": {"−1.5 to 0 eV": 1.16, "−0.3 to 0 eV": 0.6, "0 to 0.3 eV": 0.46, "0 to 1.5 eV": 0.51}, "shares_at_the_fermi_level_percent": {"Nb 4d": 37, "W 5d": 21, "Mo 4d": 20, "the rest": 21}, "states_at_the_fermi_level_per_eV_per_atom_of_its_element": {"Nb 4d": 0.41, "W 5d": 0.35, "Mo 4d": 0.33}}, "structure": {"cell": {"a": 4.536, "c": 19.502}, "sites": [["Nb", "3a", 0, 0, 0], ["Nb", "6c", 0, 0, 0.1441], ["W", "6c", 0, 0, 0.427], ["Mo", "6c", 0, 0, 0.2859]], "relaxed_in": "r²SCAN", "starting_structure": "a calculated one from the Alexandria database"}, "ground_state": {"method": "r²SCAN", "program": "our DFT code", "energy_above_hull_meV_per_atom": 15, "magnetic_order": "none"}, "notes_on_the_results": {"notes": ["Within 1.5 eV of the Fermi level the density of states, per eV and atom and averaged over about 0.1 eV, is highest (1.54) at −1.05 eV. It stays above half of that from −2.68 to −0.28 eV, which reaches beyond those 1.5 eV. Within 1.5 eV of the Fermi level it is lowest (0.40) at +0.60 eV."]}, "run_times": {"this_property": ["Our DFT code, r²SCAN single point with density of states (7 atoms, 9×9×9 k-mesh, 17×17×17 k-mesh for the density of states): 23 s on 16 vCPUs (AMD EPYC)."]}}